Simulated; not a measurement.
{"material": "amorphous SiO₂/largely crystalline HfO₂ with an oxide layer of 50% Mg and 50% Sm", "family": "dipole layers between amorphous silica and largely crystalline hafnia", "design": {"dopant": "Mg", "codopant": "Sm", "share": 50}, "added_cations_1e14_per_cm2": {"Mg": 3.63, "Sm": 3.63}, "method": "Learned potentials made this structure. NEP89 quenched the two films, and PET-MAD relaxed them, and then, with every mass set to 25 u, melted the middle of the stack at 5000 K, held it at 3200 K for 4.5 ps, cooled it to 1400 K in 9 ps and then to 100 K, and relaxed it. r²SCAN in our DFT code at 500 eV (PAW, Γ point, dipole correction) then relaxed it for up to 12 steps, towards 0.12 eV/Å. Atoms tagged 0 stayed where the potentials put them, and those tagged 2 moved as one body. The undoped stacks' and crystalline oxides' values were calculated beforehand in our DFT code, with the same PAW files. A threshold shift is the vacuum step of a blank, which is the same stack with a layer of HfO₂, less this stack's. The learned potential is poor for open 4f shells, so it melted Y in place of Sm, and only the DFT relaxation tells the two apart. There Sm is trivalent, with its 4f electrons held in the core, so their levels are left out of the gap.", "check_against_measurements": "This method missed its check: for six elements, differences between mean shifts were 0.32 V off, where 0.25 was allowed and predicting no change gives 0.44. That supports a large change's direction, and not its size. The other quantities are unchecked. No measured shift was compared for Sm.", "limits": "There is no silicon channel, gate metal or fixed charge, and the layer was put at the interface by hand. The potentials have no explicit long-range electrostatics. PET-MAD's energies favour large dipoles more than r²SCAN's do, so it probably exaggerates differences between layers. The slab's free faces can set its gap. The melt's height is fixed by an assumed volume for each oxide, which the added thickness mostly repeats.", "note": "This is one small glass. Its step scatters from glass to glass by 0.6 to 1.2 V, depending on the layer, so only the mean of many is a prediction. A state's shares are as our DFT code divides it among the atoms, and another division would give other shares.", "caution": "Some of these results are doubtful; see the notes after them.", "zero_of_the_shifts": "The blank only adds HfO₂ to HfO₂, which should shift nothing, yet its vacuum step lies 0.26 ± 0.05 V from that of the stack with no layer, for an unknown cause. So the zero of these shifts is unsure by about that much, and those from the blank were mostly more negative than the measured ones.", "threshold_shift_of_all_cells_V": {"mean": -0.436, "standard_error": 0.072, "cells": 128, "mean_from_the_stack_with_no_layer": -0.172}, "r2SCAN": {"vacuum_step_hafnia_less_silica_eV": -1.22, "slab_gap_eV": 4.099, "highest_filled_state_shares": {"O": 0.95, "Si": 0.02, "Hf": 0.01, "Sm": 0.0, "Mg": 0.01}, "lowest_empty_state_shares": {"O": 0.62, "Si": 0.06, "Hf": 0.13, "Sm": 0.15, "Mg": 0.04}, "threshold_shift_V": -0.779, "largest_force_left_eV_per_angstrom": 0.106, "dopants": {"Mg": {"effective_coordination_number": 4.12, "oxygen_bond_angstrom": 1.995, "share_of_its_oxygens_on_Si": 0.59, "share_of_its_oxygens_on_Hf": 0.47}, "Sm": {"effective_coordination_number": 5.23, "oxygen_bond_angstrom": 2.291, "share_of_its_oxygens_on_Si": 0.39, "share_of_its_oxygens_on_Hf": 0.61}}, "Si_O_Si_bridges": 40, "oxygens_on_one_Si": 16, "O_O_bonds": 0}, "HSE06_on_that_structure": {"vacuum_step_hafnia_less_silica_eV": -1.304, "slab_gap_eV": 5.186}, "structure_from_the_learned_potentials": {"cell_angstrom": [10.5, 10.5, 29.0], "elements": "O O O O Si O O Si O O O Si O O Si O O Si O O O O O O O O O O Si O Si O Si O O Si O Si O O O O Si O Si O O Si O O Si Si Si O O Si O O O O O Si Si O Si Si O Si Si Si O O O O O O O O O O O Hf Hf O Hf Hf O O O O O O O O O O O O O Hf O Hf O Hf O O O Hf O O O O Hf O O O O O Hf O Hf O Hf Hf Hf Hf Hf Hf Hf Hf O O O Hf Hf O O Hf O O O Hf O Hf Sm O Mg O Mg O O Mg Sm O O O Sm Mg O O O Sm", "tags": "101111010100111100110011010010011000100010010101010101110000000101001001112111112221212111222121222222121211122211112212112111112122122222221112111111111111111111", "positions_angstrom": [[0.932, 1.714, 10.21], [8.316, 8.392, 5.627], [1.997, 5.02, 12.593], [7.376, 1.81, 17.241], [10.204, 2.501, 10.941], [8.814, 3.895, 15.92], [6.318, 6.711, 5.449], [5.894, 1.671, 16.465], [1.421, 1.264, 5.703], [3.608, 3.164, 12.25], [6.534, 1.057, 6.128], [5.37, 5.598, 6.14], [3.633, 9.671, 10.312], [4.169, 5.454, 9.985], [7.81, 1.397, 12.588], [8.227, 5.451, 13.156], [9.181, 1.003, 5.769], [1.27, 0.757, 9.0], [6.328, 2.148, 12.417], [8.879, 1.692, 11.369], [0.269, 9.429, 5.904], [5.67, 9.144, 5.936], [8.496, 9.064, 10.103], [3.099, 7.61, 8.777], [2.613, 5.385, 7.744], [3.546, 6.794, 15.981], [7.86, 4.992, 8.305], [8.038, 2.604, 7.486], [1.982, 3.432, 12.888], [3.978, 0.631, 5.904], [2.709, 4.539, 6.36], [8.986, 5.985, 10.453], [2.487, 8.639, 9.843], [3.137, 3.019, 6.657], [5.168, 0.045, 8.201], [8.206, 8.943, 8.528], [1.289, 9.676, 9.477], [0.126, 0.5, 6.286], [1.202, 4.577, 5.767], [2.591, 0.856, 8.073], [0.553, 2.957, 12.256], [9.595, 8.329, 7.949], [6.825, 8.054, 6.21], [2.091, 7.789, 11.164], [2.78, 1.459, 6.572], [4.776, 1.396, 10.541], [8.992, 4.563, 5.965], [4.636, 6.663, 14.768], [10.44, 6.802, 5.975], [4.09, 0.87, 13.194], [10.389, 5.257, 6.448], [7.43, 9.14, 11.32], [3.793, 6.082, 8.584], [7.596, 10.268, 12.471], [9.664, 3.618, 9.948], [4.74, 1.867, 12.101], [3.939, 5.173, 5.472], [8.042, 10.459, 7.962], [7.034, 8.044, 7.839], [0.086, 0.824, 7.899], [4.993, 6.322, 7.541], [9.786, 8.22, 6.334], [7.77, 4.099, 6.955], [7.551, 7.668, 11.988], [9.235, 4.966, 9.174], [4.939, 10.438, 9.807], [6.305, 4.276, 6.297], [5.329, 0.082, 6.578], [8.724, 6.499, 12.007], [7.97, 1.132, 6.85], [10.423, 5.112, 8.082], [6.083, 9.542, 10.522], [7.553, 8.935, 17.747], [9.93, 5.393, 17.917], [5.775, 7.096, 23.497], [9.906, 7.147, 19.883], [4.744, 3.517, 19.967], [7.179, 7.088, 19.514], [1.896, 3.791, 19.441], [2.709, 0.091, 15.66], [8.538, 1.844, 21.735], [1.818, 8.841, 23.123], [4.404, 0.092, 22.024], [4.754, 0.056, 19.868], [9.652, 3.594, 22.024], [5.942, 5.294, 19.372], [5.816, 5.339, 21.541], [8.377, 7.053, 15.949], [4.93, 8.652, 17.79], [7.209, 3.528, 19.456], [8.217, 7.09, 23.549], [2.965, 0.092, 23.548], [3.289, 5.342, 21.736], [9.86, 3.612, 19.861], [0.524, 7.094, 23.495], [2.189, 8.747, 17.694], [5.775, 3.592, 23.499], [0.568, 8.84, 21.538], [2.966, 3.592, 23.551], [1.817, 5.342, 23.123], [8.217, 0.091, 23.548], [7.07, 8.841, 23.125], [4.395, 5.245, 18.073], [1.818, 1.84, 23.124], [2.253, 1.976, 17.766], [0.566, 5.342, 21.537], [9.915, 0.046, 19.712], [0.867, 8.803, 19.399], [4.684, 7.14, 19.863], [3.288, 1.843, 21.735], [8.54, 8.841, 21.734], [8.537, 5.343, 21.733], [8.608, 7.064, 18.043], [3.846, 6.622, 13.318], [5.398, 8.128, 14.753], [7.316, 5.342, 17.707], [8.216, 3.593, 23.551], [5.816, 1.834, 21.541], [3.582, 7.109, 18.02], [0.565, 1.833, 21.539], [1.576, 7.014, 12.812], [7.289, 0.198, 19.451], [7.068, 1.84, 23.125], [6.132, 8.882, 19.44], [0.912, 1.937, 19.294], [0.662, 5.331, 19.515], [8.657, 3.72, 18.041], [7.741, 5.416, 15.104], [4.403, 3.593, 22.028], [6.099, 1.827, 19.529], [2.966, 7.092, 23.549], [5.816, 8.84, 21.541], [1.883, 0.085, 19.538], [9.654, 0.093, 22.022], [7.069, 5.342, 23.126], [3.288, 8.842, 21.734], [0.525, 3.594, 23.493], [4.404, 7.094, 22.024], [5.776, 0.093, 23.497], [0.525, 0.092, 23.495], [1.95, 6.876, 19.262], [8.847, 0.085, 17.983], [10.072, 8.721, 17.816], [9.654, 7.093, 22.022], [3.43, 0.121, 17.945], [10.14, 7.058, 12.58], [3.53, 3.439, 18.383], [5.634, 0.148, 15.976], [3.919, 5.242, 11.814], [9.809, 0.158, 16.07], [1.793, 8.468, 14.124], [3.462, 1.88, 14.992], [3.806, 9.484, 14.172], [8.52, 1.818, 13.939], [9.914, 2.034, 17.83], [4.936, 1.893, 17.858], [0.897, 9.218, 15.973], [6.317, 8.871, 16.258], [5.772, 5.538, 14.941], [5.193, 2.665, 15.448], [1.869, 2.85, 14.387], [10.046, 2.181, 15.316]]}, "structure_after_r2SCAN": {"cell_angstrom": [10.5, 10.5, 29.0], "elements": "O O O O Si O O Si O O O Si O O Si O O Si O O O O O O O O O O Si O Si O Si O O Si O Si O O O O Si O Si O O Si O O Si Si Si O O Si O O O O O Si Si O Si Si O Si Si Si O O O O O O O O O O O Hf Hf O Hf Hf O O O O O O O O O O O O O Hf O Hf O Hf O O O Hf O O O O Hf O O O O O Hf O Hf O Hf Hf Hf Hf Hf Hf Hf Hf O O O Hf Hf O O Hf O O O Hf O Hf Sm O Mg O Mg O O Mg Sm O O O Sm Mg O O O Sm", "tags": "101111010100111100110011010010011000100010010101010101110000000101001001112111112221212111222121222222121211122211112212112111112122122222221112111111111111111111", "positions_angstrom": [[1.025, 1.77, 10.179], [8.316, 8.392, 5.627], [2.1, 5.005, 12.538], [7.706, 1.93, 16.996], [10.295, 2.517, 10.938], [9.048, 3.997, 15.648], [6.318, 6.711, 5.449], [6.25, 1.771, 16.184], [1.421, 1.264, 5.703], [3.746, 3.236, 12.049], [6.534, 1.057, 6.128], [5.37, 5.598, 6.14], [3.609, 9.621, 10.388], [4.188, 5.477, 9.972], [7.881, 1.434, 12.469], [8.117, 5.386, 13.04], [9.181, 1.003, 5.769], [1.27, 0.757, 9.0], [6.494, 2.266, 12.085], [9.031, 1.606, 11.301], [0.269, 9.429, 5.904], [5.67, 9.144, 5.936], [8.47, 9.081, 10.099], [3.176, 7.666, 8.675], [2.613, 5.385, 7.744], [3.507, 6.857, 15.726], [7.86, 4.992, 8.305], [8.038, 2.604, 7.486], [2.164, 3.42, 12.778], [3.978, 0.631, 5.904], [2.709, 4.539, 6.36], [8.924, 6.02, 10.397], [2.476, 8.614, 9.756], [3.137, 3.019, 6.657], [5.168, 0.045, 8.201], [8.206, 8.943, 8.528], [1.293, 9.685, 9.463], [0.126, 0.5, 6.286], [1.202, 4.577, 5.767], [2.591, 0.856, 8.073], [0.659, 2.921, 12.281], [9.595, 8.329, 7.949], [6.825, 8.054, 6.21], [1.961, 7.61, 10.898], [2.78, 1.459, 6.572], [4.776, 1.416, 10.366], [8.992, 4.563, 5.965], [4.646, 6.757, 14.568], [10.44, 6.802, 5.975], [4.35, 0.979, 12.978], [10.389, 5.257, 6.448], [7.412, 9.148, 11.312], [3.793, 6.082, 8.584], [7.588, 10.31, 12.418], [9.725, 3.671, 10.009], [4.903, 1.986, 11.877], [3.939, 5.173, 5.472], [8.042, 10.459, 7.962], [7.034, 8.044, 7.839], [0.086, 0.824, 7.899], [4.993, 6.322, 7.541], [9.786, 8.22, 6.334], [7.77, 4.099, 6.955], [7.507, 7.678, 11.973], [9.235, 4.966, 9.174], [4.909, 10.406, 9.787], [6.305, 4.276, 6.297], [5.329, 0.082, 6.578], [8.638, 6.465, 11.963], [7.97, 1.132, 6.85], [10.423, 5.112, 8.082], [6.026, 9.52, 10.559], [7.819, 9.019, 17.453], [10.173, 5.49, 17.591], [6.09, 7.166, 23.169], [10.182, 7.213, 19.567], [5.022, 3.6, 19.634], [7.46, 7.128, 19.171], [2.183, 3.883, 19.05], [3.034, -0.007, 15.219], [8.852, 1.914, 21.406], [2.132, 8.911, 22.795], [4.719, 0.163, 21.696], [5.078, 0.124, 19.526], [9.966, 3.664, 21.696], [6.202, 5.35, 19.048], [6.13, 5.409, 21.213], [8.356, 7.134, 15.65], [5.227, 8.622, 17.472], [7.512, 3.62, 19.184], [8.532, 7.16, 23.221], [3.28, 0.162, 23.219], [3.603, 5.413, 21.407], [10.164, 3.692, 19.536], [0.839, 7.164, 23.167], [2.452, 8.8, 17.449], [6.09, 3.662, 23.17], [0.882, 8.91, 21.21], [3.28, 3.662, 23.223], [2.132, 5.412, 22.795], [8.531, 0.162, 23.219], [7.384, 8.911, 22.796], [4.672, 5.33, 17.727], [2.132, 1.91, 22.795], [2.552, 2.051, 17.368], [0.88, 5.413, 21.209], [10.209, 0.101, 19.391], [1.14, 8.891, 19.094], [4.974, 7.191, 19.561], [3.603, 1.913, 21.406], [8.854, 8.911, 21.406], [8.852, 5.413, 21.405], [8.856, 7.148, 17.723], [3.873, 6.796, 13.091], [5.43, 8.203, 14.529], [7.523, 5.342, 17.341], [8.531, 3.664, 23.222], [6.13, 1.904, 21.213], [3.82, 7.165, 17.761], [0.88, 1.903, 21.211], [1.493, 6.948, 12.598], [7.588, 0.283, 19.148], [7.383, 1.91, 22.797], [6.423, 8.958, 19.11], [1.237, 2.013, 18.941], [0.93, 5.409, 19.188], [8.948, 3.775, 17.753], [7.697, 5.401, 15.034], [4.717, 3.663, 21.699], [6.41, 1.919, 19.205], [3.28, 7.162, 23.22], [6.131, 8.91, 21.212], [2.174, 0.183, 19.203], [9.969, 0.163, 21.694], [7.383, 5.412, 22.797], [3.603, 8.912, 21.406], [0.84, 3.664, 23.165], [4.718, 7.164, 21.696], [6.09, 0.163, 23.168], [0.839, 0.162, 23.167], [2.226, 6.945, 19.021], [9.122, 0.145, 17.682], [10.314, 8.757, 17.52], [9.968, 7.163, 21.694], [3.79, 0.156, 17.545], [10.066, 6.985, 12.538], [3.823, 3.528, 18.012], [5.976, 0.225, 15.869], [4.036, 5.302, 11.8], [10.036, 0.202, 15.777], [1.782, 8.562, 13.623], [3.817, 1.818, 14.753], [3.892, 9.379, 13.424], [8.527, 1.867, 13.831], [10.22, 2.106, 17.516], [5.258, 2.085, 17.528], [1.17, 9.229, 15.639], [6.588, 8.895, 15.909], [5.72, 5.582, 14.716], [5.588, 2.702, 15.083], [2.19, 2.818, 14.252], [10.315, 2.269, 15.004]]}, "notes_on_the_results": {"known_limit": "Where our DFT code holds a lanthanide's 4f shell in the core, it uses pslibrary's PAW files with an added f projector. That projector was set by agreement with VASP, so a repeat in VASP isn't wholly independent. "}, "run_times": ["melt and quench of 2 cells with the learned potential PET-MAD, 64 runs (162 atoms): 2,073 to 5,385 s each on 4 vCPUs (AMD EPYC, Intel Xeon).", "r²SCAN relaxation in our DFT code, 128 runs (162 atoms): 126 to 837 s each on 16 vCPUs (AMD EPYC, Intel Xeon).", "HSE06 single point in our DFT code, 4 runs (162 atoms): 454 to 574 s each on 16 vCPUs (AMD EPYC)."]}